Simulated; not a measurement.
{"series": "Responses to fields and strains: AlN with 6 Zn on cation sites and 6 X on cation sites, in a cell of 48 formula units, stress-free", "what_changes": "the element X", "about": "These values are gathered from the members' own records, and the series may have further members that aren't given here. A pair of members is compared in the methods that have both. The methods disagree on it if two put it in opposite orders, each by more than any stated margin, and it's otherwise too close to tell if one is within that margin. Signs are counted likewise. A percentage is null where the mean size is within the margin. Agreement between methods doesn't show that they're right.", "quantities": [{"quantity": "the wurtzite phase's static permittivity along c", "methods_and_checks": ["DFT, for one domain at 0 K, from structures that the learned potential PET-MAD proposed. Each functional has its own relaxations. Against measurements, the static permittivity of stress-free cells in r²SCAN+rVV10 had errors of −35 to +15% (9 values) in AlN and its alloys."], "members": [{"member": "Ti", "r²SCAN+rVV10": 12.0, "r²SCAN": 12.04, "PBEsol": 12.97, "LDA": 12.68, "HSE06": 11.86}, {"member": "Zr", "r²SCAN+rVV10": 13.84, "r²SCAN": 14.0, "PBEsol": 15.05, "LDA": 14.67, "HSE06": 13.87}, {"member": "Hf", "r²SCAN+rVV10": 12.98, "r²SCAN": 13.07, "PBEsol": 14.05, "LDA": 13.71, "HSE06": 13.09}, {"member": "Si", "r²SCAN+rVV10": 9.66, "r²SCAN": 9.71, "PBEsol": 10.36, "LDA": 10.06, "HSE06": 9.63}, {"member": "Ge", "r²SCAN+rVV10": 9.76, "r²SCAN": 9.8, "PBEsol": 10.47, "LDA": 10.15, "HSE06": 9.68}, {"member": "Sn", "r²SCAN+rVV10": 10.56, "r²SCAN": 10.61, "PBEsol": 11.36, "LDA": 11.0, "HSE06": 10.38}], "agreement": {"margin": 0.05, "all methods": {"on_each_member's_sign": {"agree": 6, "disagree": 0}, "on_each_pair's_order": {"agree": 14, "disagree": 0, "too_close_to_tell": 1}}, "r²SCAN against r²SCAN+rVV10": {"on_each_member's_sign": {"agree": 6, "disagree": 0}, "on_each_pair's_order": {"agree": 15, "disagree": 0}, "mean_difference": 0.0717, "mean_absolute_difference_as_percent_of_the_mean_size": 0.6, "mean_absolute_difference_in_changes_between_members_as_percent_of_their_mean_size": 2.3}, "PBEsol against r²SCAN+rVV10": {"on_each_member's_sign": {"agree": 6, "disagree": 0}, "on_each_pair's_order": {"agree": 15, "disagree": 0}, "mean_difference": 0.91, "mean_absolute_difference_as_percent_of_the_mean_size": 7.9, "mean_absolute_difference_in_changes_between_members_as_percent_of_their_mean_size": 11.9}, "LDA against r²SCAN+rVV10": {"on_each_member's_sign": {"agree": 6, "disagree": 0}, "on_each_pair's_order": {"agree": 15, "disagree": 0}, "mean_difference": 0.578, "mean_absolute_difference_as_percent_of_the_mean_size": 5.0, "mean_absolute_difference_in_changes_between_members_as_percent_of_their_mean_size": 10.7}, "HSE06 against r²SCAN+rVV10": {"on_each_member's_sign": {"agree": 6, "disagree": 0}, "on_each_pair's_order": {"agree": 14, "disagree": 0, "too_close_to_tell": 1}, "mean_difference": -0.0483, "mean_absolute_difference_as_percent_of_the_mean_size": 0.8, "mean_absolute_difference_in_changes_between_members_as_percent_of_their_mean_size": 6.3}}}, {"quantity": "the wurtzite phase's e33, in C/m²", "methods_and_checks": ["DFT, for one domain at 0 K, from structures that the learned potential PET-MAD proposed. Each functional has its own relaxations. Against measurements, the constants e of stress-free cells in r²SCAN+rVV10 had errors of −13 to +24% (14 values) in AlN and its alloys."], "members": [{"member": "Ti", "r²SCAN+rVV10": 1.75, "r²SCAN": 1.67, "PBEsol": 1.84, "LDA": 1.96, "HSE06": 1.71}, {"member": "Zr", "r²SCAN+rVV10": 2.17, "r²SCAN": 2.08, "PBEsol": 2.3, "LDA": 2.41, "HSE06": 2.16}, {"member": "Hf", "r²SCAN+rVV10": 2.2, "r²SCAN": 2.1, "PBEsol": 2.31, "LDA": 2.44, "HSE06": 2.17}, {"member": "Si", "r²SCAN+rVV10": 1.27, "r²SCAN": 1.22, "PBEsol": 1.35, "LDA": 1.41, "HSE06": 1.29}, {"member": "Ge", "r²SCAN+rVV10": 1.22, "r²SCAN": 1.17, "PBEsol": 1.28, "LDA": 1.34, "HSE06": 1.23}, {"member": "Sn", "r²SCAN+rVV10": 1.46, "r²SCAN": 1.39, "PBEsol": 1.49, "LDA": 1.56, "HSE06": 1.44}], "agreement": {"margin": 0.015, "all methods": {"on_each_member's_sign": {"agree": 6, "disagree": 0}, "on_each_pair's_order": {"agree": 14, "disagree": 0, "too_close_to_tell": 1}}, "r²SCAN against r²SCAN+rVV10": {"on_each_member's_sign": {"agree": 6, "disagree": 0}, "on_each_pair's_order": {"agree": 15, "disagree": 0}, "mean_difference": -0.0733, "mean_absolute_difference_as_percent_of_the_mean_size": 4.4, "mean_absolute_difference_in_changes_between_members_as_percent_of_their_mean_size": 4.8}, "PBEsol against r²SCAN+rVV10": {"on_each_member's_sign": {"agree": 6, "disagree": 0}, "on_each_pair's_order": {"agree": 14, "disagree": 0, "too_close_to_tell": 1}, "mean_difference": 0.0833, "mean_absolute_difference_as_percent_of_the_mean_size": 5.0, "mean_absolute_difference_in_changes_between_members_as_percent_of_their_mean_size": 8.4}, "LDA against r²SCAN+rVV10": {"on_each_member's_sign": {"agree": 6, "disagree": 0}, "on_each_pair's_order": {"agree": 15, "disagree": 0}, "mean_difference": 0.175, "mean_absolute_difference_as_percent_of_the_mean_size": 10.4, "mean_absolute_difference_in_changes_between_members_as_percent_of_their_mean_size": 14.3}, "HSE06 against r²SCAN+rVV10": {"on_each_member's_sign": {"agree": 6, "disagree": 0}, "on_each_pair's_order": {"agree": 14, "disagree": 0, "too_close_to_tell": 1}, "mean_difference": -0.0117, "mean_absolute_difference_as_percent_of_the_mean_size": 1.3, "mean_absolute_difference_in_changes_between_members_as_percent_of_their_mean_size": 5.4}}}, {"quantity": "the wurtzite phase's d33 with its plane clamped, in pm/V", "methods_and_checks": ["DFT, for one domain at 0 K, from structures that the learned potential PET-MAD proposed. Each functional has its own relaxations. Against measurements, the constants d of stress-free cells in r²SCAN+rVV10 had errors of −22 to +28% (9 values) in AlN and its alloys."], "members": [{"member": "Ti", "r²SCAN+rVV10": 5.77, "r²SCAN": 5.49, "PBEsol": 6.61, "LDA": 6.76, "HSE06": 5.68}, {"member": "Zr", "r²SCAN+rVV10": 7.87, "r²SCAN": 7.56, "PBEsol": 9.16, "LDA": 9.11, "HSE06": 8.01}, {"member": "Hf", "r²SCAN+rVV10": 8.03, "r²SCAN": 7.66, "PBEsol": 9.25, "LDA": 9.33, "HSE06": 8.1}, {"member": "Si", "r²SCAN+rVV10": 3.32, "r²SCAN": 3.2, "PBEsol": 3.78, "LDA": 3.76, "HSE06": 3.41}, {"member": "Ge", "r²SCAN+rVV10": 3.23, "r²SCAN": 3.1, "PBEsol": 3.64, "LDA": 3.62, "HSE06": 3.3}, {"member": "Sn", "r²SCAN+rVV10": 4.24, "r²SCAN": 4.08, "PBEsol": 4.64, "LDA": 4.6, "HSE06": 4.22}], "agreement": {"margin": 0.05, "all methods": {"on_each_member's_sign": {"agree": 6, "disagree": 0}, "on_each_pair's_order": {"agree": 15, "disagree": 0}}, "r²SCAN against r²SCAN+rVV10": {"on_each_member's_sign": {"agree": 6, "disagree": 0}, "on_each_pair's_order": {"agree": 15, "disagree": 0}, "mean_difference": -0.228, "mean_absolute_difference_as_percent_of_the_mean_size": 4.2, "mean_absolute_difference_in_changes_between_members_as_percent_of_their_mean_size": 4.9}, "PBEsol against r²SCAN+rVV10": {"on_each_member's_sign": {"agree": 6, "disagree": 0}, "on_each_pair's_order": {"agree": 15, "disagree": 0}, "mean_difference": 0.77, "mean_absolute_difference_as_percent_of_the_mean_size": 14.2, "mean_absolute_difference_in_changes_between_members_as_percent_of_their_mean_size": 18.5}, "LDA against r²SCAN+rVV10": {"on_each_member's_sign": {"agree": 6, "disagree": 0}, "on_each_pair's_order": {"agree": 15, "disagree": 0}, "mean_difference": 0.787, "mean_absolute_difference_as_percent_of_the_mean_size": 14.5, "mean_absolute_difference_in_changes_between_members_as_percent_of_their_mean_size": 19.9}, "HSE06 against r²SCAN+rVV10": {"on_each_member's_sign": {"agree": 6, "disagree": 0}, "on_each_pair's_order": {"agree": 15, "disagree": 0}, "mean_difference": 0.0433, "mean_absolute_difference_as_percent_of_the_mean_size": 1.5, "mean_absolute_difference_in_changes_between_members_as_percent_of_their_mean_size": 3.8}}}, {"quantity": "the wurtzite phase's thickness coupling kt², in %", "methods_and_checks": ["DFT, for one domain at 0 K, from structures that the learned potential PET-MAD proposed. Each functional has its own relaxations. Against measurements, the coupling of stress-free cells in r²SCAN+rVV10 had errors of −4 to +94% (7 values) in AlN and its alloys."], "members": [{"member": "Ti", "r²SCAN+rVV10": 8.7, "r²SCAN": 7.9, "PBEsol": 9.6, "LDA": 10.6, "HSE06": 8.5}, {"member": "Zr", "r²SCAN+rVV10": 12.2, "r²SCAN": 11.3, "PBEsol": 13.6, "LDA": 14.4, "HSE06": 12.3}, {"member": "Hf", "r²SCAN+rVV10": 13.3, "r²SCAN": 12.2, "PBEsol": 14.7, "LDA": 15.8, "HSE06": 13.2}, {"member": "Si", "r²SCAN+rVV10": 4.7, "r²SCAN": 4.3, "PBEsol": 5.3, "LDA": 5.6, "HSE06": 4.9}, {"member": "Ge", "r²SCAN+rVV10": 4.4, "r²SCAN": 4.0, "PBEsol": 4.8, "LDA": 5.1, "HSE06": 4.5}, {"member": "Sn", "r²SCAN+rVV10": 6.2, "r²SCAN": 5.7, "PBEsol": 6.4, "LDA": 6.9, "HSE06": 6.2}], "agreement": {"margin": 0.15, "all methods": {"on_each_member's_sign": {"agree": 6, "disagree": 0}, "on_each_pair's_order": {"agree": 15, "disagree": 0}}, "r²SCAN against r²SCAN+rVV10": {"on_each_member's_sign": {"agree": 6, "disagree": 0}, "on_each_pair's_order": {"agree": 15, "disagree": 0}, "mean_difference": -0.683, "mean_absolute_difference_as_percent_of_the_mean_size": 8.3, "mean_absolute_difference_in_changes_between_members_as_percent_of_their_mean_size": 7.6}, "PBEsol against r²SCAN+rVV10": {"on_each_member's_sign": {"agree": 6, "disagree": 0}, "on_each_pair's_order": {"agree": 15, "disagree": 0}, "mean_difference": 0.817, "mean_absolute_difference_as_percent_of_the_mean_size": 9.9, "mean_absolute_difference_in_changes_between_members_as_percent_of_their_mean_size": 13.4}, "LDA against r²SCAN+rVV10": {"on_each_member's_sign": {"agree": 6, "disagree": 0}, "on_each_pair's_order": {"agree": 15, "disagree": 0}, "mean_difference": 1.48, "mean_absolute_difference_as_percent_of_the_mean_size": 18.0, "mean_absolute_difference_in_changes_between_members_as_percent_of_their_mean_size": 20.9}, "HSE06 against r²SCAN+rVV10": {"on_each_member's_sign": {"agree": 6, "disagree": 0}, "on_each_pair's_order": {"agree": 15, "disagree": 0}, "mean_difference": 0.0167, "mean_absolute_difference_as_percent_of_the_mean_size": 1.4, "mean_absolute_difference_in_changes_between_members_as_percent_of_their_mean_size": 3.9}}}, {"quantity": "the wurtzite phase's C33, in GPa", "methods_and_checks": ["DFT, for one domain at 0 K, from structures that the learned potential PET-MAD proposed. Each functional has its own relaxations. Against measurements, the stiffness of stress-free cells in r²SCAN+rVV10 had errors of −16 to +14% (19 values) in AlN and its alloys."], "members": [{"member": "Ti", "r²SCAN+rVV10": 303.0, "r²SCAN": 304.0, "PBEsol": 279.0, "LDA": 290.0, "HSE06": 302.0}, {"member": "Zr", "r²SCAN+rVV10": 276.0, "r²SCAN": 276.0, "PBEsol": 251.0, "LDA": 264.0, "HSE06": 269.0}, {"member": "Hf", "r²SCAN+rVV10": 274.0, "r²SCAN": 274.0, "PBEsol": 250.0, "LDA": 261.0, "HSE06": 268.0}, {"member": "Si", "r²SCAN+rVV10": 383.0, "r²SCAN": 381.0, "PBEsol": 356.0, "LDA": 375.0, "HSE06": 378.0}, {"member": "Ge", "r²SCAN+rVV10": 378.0, "r²SCAN": 375.0, "PBEsol": 351.0, "LDA": 371.0, "HSE06": 373.0}, {"member": "Sn", "r²SCAN+rVV10": 344.0, "r²SCAN": 342.0, "PBEsol": 322.0, "LDA": 339.0, "HSE06": 341.0}], "agreement": {"margin": 1.5, "all methods": {"on_each_member's_sign": {"agree": 6, "disagree": 0}, "on_each_pair's_order": {"agree": 14, "disagree": 0, "too_close_to_tell": 1}}, "r²SCAN against r²SCAN+rVV10": {"on_each_member's_sign": {"agree": 6, "disagree": 0}, "on_each_pair's_order": {"agree": 15, "disagree": 0}, "mean_difference": -1.0, "mean_absolute_difference_as_percent_of_the_mean_size": 0.4, "mean_absolute_difference_in_changes_between_members_as_percent_of_their_mean_size": 3.1}, "PBEsol against r²SCAN+rVV10": {"on_each_member's_sign": {"agree": 6, "disagree": 0}, "on_each_pair's_order": {"agree": 14, "disagree": 0, "too_close_to_tell": 1}, "mean_difference": -24.8, "mean_absolute_difference_as_percent_of_the_mean_size": 7.6, "mean_absolute_difference_in_changes_between_members_as_percent_of_their_mean_size": 3.9}, "LDA against r²SCAN+rVV10": {"on_each_member's_sign": {"agree": 6, "disagree": 0}, "on_each_pair's_order": {"agree": 15, "disagree": 0}, "mean_difference": -9.67, "mean_absolute_difference_as_percent_of_the_mean_size": 3.0, "mean_absolute_difference_in_changes_between_members_as_percent_of_their_mean_size": 7.0}, "HSE06 against r²SCAN+rVV10": {"on_each_member's_sign": {"agree": 6, "disagree": 0}, "on_each_pair's_order": {"agree": 14, "disagree": 0, "too_close_to_tell": 1}, "mean_difference": -4.5, "mean_absolute_difference_as_percent_of_the_mean_size": 1.4, "mean_absolute_difference_in_changes_between_members_as_percent_of_their_mean_size": 4.4}}}]}